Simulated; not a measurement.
{"formula": "Ag2CdSiTe2Se2", "space_group": "C2", "property": "effective masses", "method": {"name": "r²SCAN+rVV10 without spin–orbit coupling or phonons, as the bare bands' conductivity masses, averaged over each edge's carriers at 300 K", "program": "The DFT code and BoltzTraP2 26.3.1", "known_error": "In our tests against HSE06 with spin–orbit coupling, r²SCAN's mean masses were 8% off for the electrons of 12 semiconductors and 13% off for the holes of nine, which were mostly too light."}, "notes": ["A carrier's mass is the harmonic mean over directions.", "The distance to the next band is the least at one k-point, among the states within 0.1 eV of the edge.", "Spin–orbit coupling on its heavy atoms can change the masses markedly.", "Coordinates of k are in the reciprocal axes of the conventional cell.", "The remaining notes are on the crystal's structure and ground state.", "r²SCAN+rVV10 puts Cu's and Ag's filled d levels too high, so such a compound's gap is typically 0.6 to 1.1 eV too narrow, and can close.", "With spin–orbit coupling a gap in r²SCAN+rVV10 is usually too narrow, so it needn't be nearer the real one than the gap without."], "caution": "Some of these results are doubtful; see the notes after them.", "structure": {"cell": {"a": 13.541, "b": 6.044, "c": 6.004, "beta": 114.75}, "sites": [["Ag", "4c", 0.2487, 0, 0.2842], ["Cd", "2a", 0, 0.533, 0], ["Si", "2b", 0, 0.051, 0.5], ["Te", "4c", 0.1277, 0.8039, 0.8387], ["Se", "4c", 0.1102, 0.253, 0.3738]], "relaxed_in": "r²SCAN+rVV10", "starting_structure": "a calculated one from the Open Quantum Materials Database"}, "values": {"electron_mass_mₑ": 0.13, "electron_masses_by_direction_mₑ": {"at 5° from the normal to the ab plane": 0.12, "along b": 0.12, "at 5° from a": 0.14}, "electron_density_of_states_mass_mₑ": 0.12, "effective_density_of_conduction_states_at_300_K_per_cm3": 1e+18, "conduction_bottom_at": "Γ", "distance_to_the_next_conduction_band_eV": 1.26, "hole_mass_mₑ": 0.86, "hole_masses_by_direction_mₑ": {"along b": 0.62, "at 3° from c": 0.72, "at 3° from the normal to the bc plane": 2.2}, "hole_density_of_states_mass_mₑ": 2.4, "effective_density_of_valence_states_at_300_K_per_cm3": 9.5e+19, "valence_top_at": "near k = (0, 0.46, 0.48)", "distance_to_the_next_valence_band_eV": 0.01}, "ground_state": {"method": "r²SCAN+rVV10", "program": "dft", "energy_above_hull_meV_per_atom": 60, "magnetic_order": "none"}, "notes_on_the_results": {"notes": ["HSE06 puts the valence top at Γ, so the holes' masses may differ from these."]}, "run_times": {"this_property": ["r²SCAN+rVV10 single point with band energies, 5 runs (8 atoms, 96 k-points): from 8 s (bands at 72 k-points) to 27 s (bands at 320 k-points) on 16 vCPUs, summing to 98 s.", "r²SCAN+rVV10 single point with band energies (8 atoms, 96 k-points, bands at 1 k-point): 16 s on 4 vCPUs (AMD EPYC).", "BoltzTraP2, band interpolation and Boltzmann transport (8 atoms, 4 bands, 588 irreducible k-points): 5 s on 4 vCPUs (Intel Xeon).", "Together these used 28 vCPU-minutes."]}}